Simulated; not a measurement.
{"formula": "LiPbSmCl6", "space_group": "P-31c", "property": "Bader charges", "method": {"name": "r²SCAN+rVV10, with Bader's analysis of the density", "program": "our DFT code", "known_error": "In our tests on ten compounds of lanthanides with 4f in the core, our DFT code's charge on the lanthanide was 0.03 to 0.08 e higher than VASP's, and no other element's differed by more."}, "notes": ["A Bader charge is not an oxidation state: in a salt it's usually smaller, and in an alloy it also counts how the atoms share the space.", "Our own script averages the atoms' charges, and gives any maximum of the density on a bond between two like atoms of a non-metal or metalloid to those atoms.", "The values leave out spin–orbit coupling.", "The remaining notes are on the crystal's structure and ground state.", "Sm is calculated as trivalent, with its 4f electrons held in the core, so their moment and levels are left out. Its PAW file is pslibrary's, regenerated with an added f projector that was set by agreement with VASP.", "Sm's empty 4f level may really lie below the conduction band, and narrow the gap.", "The gap in r²SCAN+rVV10 is usually too narrow, unless a real 4f level lies inside it.", "With spin–orbit coupling a gap in r²SCAN+rVV10 is usually too narrow, so it needn't be nearer the real one than the gap without.", "The ground state's values with spin–orbit coupling are our DFT code's without it, plus the changes that VASP finds in r²SCAN, since our DFT code can't add it with our PAW files that hold 4f electrons in the core."], "caution": "The crystal's structure or ground state is in some doubt; see the notes after the results.", "values": {"mean_charges_e": {"Li": 0.92, "Pb": 1.39, "Sm": 2.14, "Cl": -0.74}, "mean_basin_volumes_Å3": {"Li": 3.7, "Pb": 24.3, "Sm": 17.2, "Cl": 32.8}}, "structure": {"cell": {"a": 6.722, "c": 12.423}, "sites": [["Li", "2c", "1/3", "2/3", 0.25], ["Pb", "2b", 0, 0, 0], ["Sm", "2d", "2/3", "1/3", 0.25], ["Cl", "12i", 0.0153, 0.3638, 0.1301]], "relaxed_in": "r²SCAN+rVV10", "starting_structure": "a calculated one from the Alexandria database"}, "ground_state": {"method": "r²SCAN+rVV10", "program": "our DFT code", "energy_above_hull_meV_per_atom": 59, "magnetic_order_without_4f_moments": "none"}, "notes_on_the_results": {"notes": ["The remaining notes are on the crystal's structure and ground state.", "The ground state's band edges weren't searched for again with spin–orbit coupling, so its gap with that may be too wide."]}, "run_times": {"this_property": ["Our DFT code, r²SCAN+rVV10 single point with Bader charges (18 atoms, 108 k-points): 14 s on 16 vCPUs (Intel Xeon)."]}}